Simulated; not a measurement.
{"formula": "CeMg4N4", "space_group": "C2/m", "property": "spin–orbit splittings at the band edges", "method": {"name": "r²SCAN with spin–orbit coupling", "program": "dft", "known_error": "In our tests on 11 semiconductors with no atom heavier than tellurium, r²SCAN's split-off energies were typically 5% under the measured ones (in Carrier and Wei, arXiv:cond-mat/0403409), while its gaps are usually too narrow, and its spin splittings have had only one test against measurement (Sakano et al., arXiv:1205.3005)."}, "notes": ["The bands, and so the gap, were made self-consistent with spin–orbit coupling, with no atom moved.", "The crystal has an inversion, which with time reversal keeps every level twofold, so no band's spins are split.", "Coordinates of k are in the reciprocal axes of the conventional cell.", "The remaining notes are on the crystal's structure and ground state.", "The gap in r²SCAN is typically 20 to 30% too narrow, by our tests."], "values": {"r²SCAN_gap_without_the_coupling_eV": 1.59, "r²SCAN_gap_with_the_coupling_eV": 1.57, "valence_top_at": "near k = (0.24, 0.51, 0.18)", "conduction_bottom_at": "zone-boundary point k = (0, 0, 0.5)", "valence_spin_splitting_meV": 0, "valence_spin_splitting_coefficient_α_eV_Å": 0, "conduction_spin_splitting_meV": 0, "conduction_spin_splitting_coefficient_α_eV_Å": 0}, "structure": {"cell": {"a": 10.801, "b": 3.323, "c": 8.027, "beta": 122.9}, "sites": [["Ce", "2a", 0, 0, 0], ["Mg", "4i", 0.1985, 0, 0.8121], ["Mg", "4i", 0.3669, 0, 0.618], ["N", "4i", 0.2262, 0, 0.3102], ["N", "4i", 0.4133, 0, 0.1246]], "relaxed_in": "r²SCAN", "starting_structure": "a calculated one from the Alexandria database"}, "ground_state": {"method": "r²SCAN", "program": "dft", "energy_above_hull_meV_per_atom": 88, "magnetic_order": "none"}, "notes_on_the_results": {"notes": ["Without the coupling, neither edge is a threefold level that lies clear of the other bands, so no split-off energy is given."]}, "run_times": {"this_property": ["r²SCAN+SOC single point with band energies (9 atoms, 81 k-points, with a search for the band edges over many further k-points): 12 s on 16 vCPUs (Intel Xeon)."]}}